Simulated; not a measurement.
{"formula": "Rh4Ir5", "space_group": "I4/mmm", "property": "relaxed structure and formation energy", "method": {"name": "r²SCAN", "program": "our DFT code", "known_error": "On alloys and other crystals with few anions or none in our tests, it missed measured formation enthalpies by 0.05 eV per atom and volumes by 1.5% on average. Its competing phases and elements may have used any of our builds. Put on one zero, their energies agreed within 0.13 meV per atom in nine of ten, but about one magnetic run in fifty ended in another state."}, "notes": ["A learned potential took the relaxation's first steps, and DFT finished it. No distortion of lower symmetry was looked for, except any that an order of spins or orbitals brings, so the crystal may be unstable against one.", "The values with spin–orbit coupling rest on a further run, with no atom moved. All the others leave it out. In our tests on six compounds, our DFT code and VASP differed by 0.01 eV per atom on average in the coupling's effect on the formation energy.", "The hull is built from a list of measured and predicted phases of these elements, in the same method. Most of those were relaxed by a learned potential and then loosely by DFT, which in a few left the potential's cell as it was.", "In our tests the cohesive energies of 22 transition metals missed by 0.4 eV per atom on average, and a compound carries its elements' errors in proportion.", "The states at the Fermi level are averaged over about 0.1 eV.", "A label such as Ir1 counts that element's sites, in the structure's order.", "The formation energy is relative to fcc Rh and fcc Ir."], "structure": {"cell": {"a": 8.115, "c": 3.824}, "sites": [["Rh", "8i", 0.3303, 0, 0], ["Ir", "2a", 0, 0, 0], ["Ir", "8h", 0.3337, 0.3337, 0]], "relaxed_in": "r²SCAN", "before_relaxation": {"source": "a calculated one from the Alexandria database", "space_group": "I4/mmm", "cell": {"a": 8.18, "c": 3.863}, "sites": [["Rh", "8i", 0.3304, 0, 0], ["Ir", "2a", 0, 0, 0], ["Ir", "8h", 0.3337, 0.3337, 0]]}}, "values": {"formation_energy_eV_per_atom": -0.024, "energy_above_hull_meV_per_atom": 2, "cohesive_energy_eV_per_atom": 6.4, "band_gap_eV": 0.0, "states_at_fermi_level_per_eV_per_atom": 0.9, "unenhanced_sommerfeld_coefficient_mJ_per_K2_per_mol_of_atoms": 2.12, "density_g_per_cm3": 18.11, "volume_Å3_per_atom": 13.99, "magnetic_order": "none", "formation_energy_with_spin_orbit_eV_per_atom": -0.037, "band_gap_with_spin_orbit_eV": 0.0, "states_at_fermi_level_with_spin_orbit_per_eV_per_atom": 0.92, "dimensions_of_bonding": 3, "is_polar": false, "nearest_neighbours_Å": {"Rh–Ir": 2.68}, "neighbours": {"Rh": "7 Ir (1 at 2.68, 4 at 2.69 and 2 at 2.71 Å) and 5 Rh (4 at 2.73 and 1 at 2.75 Å) [cuboctahedron]", "Ir1": "4 Rh at 2.68 Å and 8 Ir at 2.70 Å [cuboctahedron]", "Ir2": "6 Rh (4 at 2.69 and 2 at 2.71 Å) and 6 Ir (4 at 2.70 and 2 at 2.71 Å) [cuboctahedron]"}, "lowest_mixture_of_other_formulas": [{"formula": "RhIr2", "space_group": "Immm", "share_of_atoms": 0.667, "formation_energy_eV_per_atom": -0.027, "structure_is_from": "Alexandria"}, {"formula": "Rh2Ir", "space_group": "Immm", "share_of_atoms": 0.333, "formation_energy_eV_per_atom": -0.025, "structure_is_from": "Alexandria"}], "energy_above_that_mixture_meV_per_atom": 2}, "notes_on_the_results": {"notes": ["Another structure of this formula, one from OQMD in space group I4/mmm too, lies 3 meV per atom below the crystal, which counts as a tie, and has nearly the same volume.", "No lower state came from starting with parallel or opposed spins."]}, "run_times": {"relaxation_and_ground_state": ["The learned potential PET-MAD, first guess at the structure, which DFT may not use (9 atoms): 15 s on 4 vCPUs (Intel Xeon).", "Our DFT code, r²SCAN single point, 16 runs: from 8 s (9 atoms, 360 k-points, light settings) to 62 s (18 atoms, 160 k-points, spin-polarised, light settings) on 4 vCPUs, summing to 5.5 min.", "Our DFT code, r²SCAN single point, 2 runs (spin-polarised, light settings): 17 s (9 atoms, 320 k-points) and 33 s (18 atoms, 180 k-points) on 16 vCPUs (AMD EPYC).", "Our DFT code, r²SCAN relaxation (9 atoms, 320 k-points, 5 steps): 17 s on 4 vCPUs (AMD EPYC).", "Our DFT code, r²SCAN single point with band energies (9 atoms, 360 k-points, bands at 159 k-points): 26 s on 4 vCPUs (Intel Xeon).", "Our DFT code, r²SCAN single point with density of states (9 atoms, 192 k-points, 1,536-point k-mesh for the density of states): 22 s on 4 vCPUs (Intel Xeon).", "Our DFT code, r²SCAN+SOC single point with density of states (9 atoms, 192 k-points, 1,536-point k-mesh for the density of states): 20 s on 16 vCPUs (AMD EPYC).", "Together these used 46 vCPU-minutes."]}}